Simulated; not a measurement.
{"subject": "Diffusion of one C adatom on bare Si(100), with buckled dimers (p(2×2))", "series": ["Adatoms on bare Si(100), with buckled dimers (p(2×2)), in which the adatom changes", "C adatoms on bare faces of compounds and semiconductors, in which the substrate changes"], "substrate": "The cell has H₁₆Si₅₆ and one adatom, in 10.87 × 10.87 Å at 90°, and is 24.7 Å high. The slab was cut from the bulk crystal, with 7 atomic layers and an H-capped back. The lowest 2 layers and their H are held. Its lattice constants are r²SCAN+rVV10's. The p(2×2) buckling stands in for the real face's closely related c(4×2). The clean slab was relaxed in each semilocal method, also from one random shake, which found nothing lower by over 0.02 eV.", "method": {"r²SCAN+rVV10": "Plane-wave PAW in the DFT code, with a cutoff of 510 eV (the middle of a smooth one), 2 × 2 k-points shifted off Γ, Gaussian smearing of 0.01 eV extrapolated to zero, and a dipole correction. Spin is collinear, with a free moment. Each site and saddle is converged to 0.03 eV/Å on DFT's own forces, and each saddle's DFT curvature along its path is negative or nearly zero, unless a doubt says otherwise. Forces had an SCF tolerance of 1e-6 eV an atom, which is looser than the default. Each energy had the default, and the program's search for lower electronic states.", "rev-vdW-DF2": "Converged in the same way in the same cell, with a cutoff of 510 eV. Its points began at r²SCAN+rVV10's, and it had no search of its own for other sites or paths.", "PBEsol": "Converged in the same way in the same cell, with a cutoff of 510 eV. Its points began at r²SCAN+rVV10's, and it had no search of its own for other sites or paths.", "HSE06+D3(BJ)": "Single points on r²SCAN+rVV10's structures, at 510 eV, with the search for lower electronic states. D3 has its published weights, under which its coefficients can jump along a path, so the barriers are HSE06's without it. Only each route's highest saddle was repeated.", "search": "The learned potential PET-MAD-S v1.6.0, corrected to this case's 572 r²SCAN+rVV10 points, proposed the structures. From 17 unlike places it found 36 sites and traced 230 paths between sites. Exchange with the surface's atoms isn't covered. Every energy here is DFT's, but which sites a saddle joins, and the stability of each point in other directions, rest on that corrected potential. Its last rounds also let routes stop at minima beneath the surface that lie above the lowest site, and those then count among its sites.", "left_out": "The energies have no zero-point or thermal part, and no spin–orbit coupling. The cell is neutral, and the surface has no defects but those named."}, "known_errors": ["Against 87 measured barriers on flat faces, mostly of metals, r²SCAN+rVV10's median error is 26% (0.08 eV), more often too high than too low, which misses our mark of 20%. Between cases that share an adatom or a substrate and differ by over 0.1 eV, it has the right order in 169 of 186 pairs, with a mean error of 47% of the mean difference. The measurements have errors too, and those of different laboratories sometimes differ severalfold. Only 9 of them aren't on metals (Ge(001), Si(001), TiO2(110), graphene), and there the median error is 31% (0.09 eV), or 26% in PBEsol.", "Against 26 measured adsorption energies of metal atoms, nearly all on metals, r²SCAN+rVV10's median error is 26% (0.53 eV; always guessing the measured median gives 15%), and it binds too strongly in 21. That misses our mark of 10%.", "A harder search from other starts, begun on another potential, was made for 19 random cases of this sort (4 slower ones, on the less symmetric faces above all, had not ended, and may do worse). It changed 1 of 18 barriers by over 0.03 eV (+0.12 eV), and 3 more had a value in only one of the searches. Rearranged structures are only met by chance, and it met one over 0.1 eV below the usual search's lowest in 4 of those cases. In one its lowest site was 0.1 eV (3%) lower.", "Thicker or wider slabs of this sort weren't tried with an adatom."], "meanings": "An adsorption energy is from the clean slab and the free atom, and is negative where the atom binds. A barrier for hopping is the highest saddle on the lowest route that was found from the adatom's lowest site to a copy of it, less that site's energy. A structure counts as rearranged, and not as a site, if an atom of the slab has left its place, or if the adatom lies over 2 Å below where it would touch the slab from above (by covalent radii).", "doubts": ["Some of these results are doubtful; see the notes after them."], "energies_eV": {"barrier for hopping, in the easiest direction": {"r²SCAN+rVV10": 1.269, "rev-vdW-DF2": 1.174, "PBEsol": 0.978, "HSE06": 1.281}, "adsorption energy": {"r²SCAN+rVV10": -6.018, "rev-vdW-DF2": -6.163, "PBEsol": -6.625, "HSE06+D3(BJ)": -5.986}, "adsorption energy in the rearranged structure": {"r²SCAN+rVV10": -6.71}}, "not_found": ["The barrier for hopping in any other direction isn't given in r²SCAN+rVV10, as the search's last route crosses the trough over a triplet saddle, and earlier rounds in r²SCAN+rVV10 had converged a singlet route at 1.73 eV, which is 0.36 eV lower.", "The barrier for hopping in any other direction isn't given in rev-vdW-DF2, as the search's last route crosses the trough over a triplet saddle, and earlier rounds in r²SCAN+rVV10 had converged a singlet route at 1.73 eV, which is 0.36 eV lower.", "The barrier for hopping in any other direction isn't given in PBEsol, as the search's last route crosses the trough over a triplet saddle, and earlier rounds in r²SCAN+rVV10 had converged a singlet route at 1.73 eV, which is 0.36 eV lower.", "The barrier for hopping in any other direction isn't given in HSE06, as the search's last route crosses the trough over a triplet saddle, and earlier rounds in r²SCAN+rVV10 had converged a singlet route at 1.73 eV, which is 0.36 eV lower."], "agreement_between_methods": ["The barrier for hopping spans 0.303 eV among these 4 methods, or 26% of their mean size.", "The adsorption energy spans 0.639 eV among these 4 methods, or 10% of their mean size.", "They agree on the sign of each energy that more than one of them gives."], "routes_in_r²SCAN+rVV10": {"barrier for hopping, in the easiest direction": "The route runs along the dimer rows. On the corrected potential the route has 13 moves, of 0.1, 1.4, 1.0, 0.0, 0.4, 2.1, 0.8, 2.1, 0.4, 0.0, 1.0, 1.4 and 0.1 Å, and advances by (5.4, 5.4) Å. It stops at a minimum beneath the surface. A move of under 0.3 Å is the surface's own rearrangement, such as a dimer's flip."}, "sites_and_saddles_in_r²SCAN+rVV10": {"lowest site": {"nearest_neighbours_A": "1 Si at 1.76, 2 Si at 1.86", "height_over_the_clean_slab's_outermost_atom_A": -0.79, "most_displaced_atom_of_the_slab": "Si, by 1.27 Å, with its neighbours 1 C at 1.76, 1 Si at 2.20 Å", "adatom's_Bader_charge_e": -2.58, "adatom's_Hirshfeld_moment_muB": 0.0, "highest_filled_and_lowest_empty_level_at_the_sampled_k_points_from_the_vacuum_eV": {"r²SCAN+rVV10": [-5.21, -4.74], "HSE06+D3(BJ)": [-5.37, -4.54]}, "atoms_around_the_adatom_A": "C 0.00 0.00 0.00; Si 1.19 -1.19 0.51; Si -1.48 -0.87 -0.71; Si 0.87 1.48 -0.72; Si 2.36 0.34 -2.19; Si -0.34 -2.36 -2.19; Si -0.40 3.09 -1.93; Si -3.09 0.40 -1.93; Si 2.94 2.30 0.11; Si -2.30 -2.94 0.10; Si 0.98 -0.98 -3.54; Si 3.64 -0.94 -0.65; Si 0.94 -3.64 -0.65; Si 2.72 -2.72 0.90; Si -1.75 1.75 -3.35"}, "saddle of the hop in the easiest direction": {"energy_over_the_lowest_site_eV": 1.269, "place": "beneath the surface", "nearest_neighbours_A": "1 Si at 1.80, 1 Si at 1.89, 1 Si at 1.93, 1 Si at 1.94", "height_over_the_clean_slab's_outermost_atom_A": -1.31, "most_displaced_atom_of_the_slab": "Si, by 0.45 Å", "adatom's_Hirshfeld_moment_muB": 0.0, "highest_filled_and_lowest_empty_level_at_the_sampled_k_points_from_the_vacuum_eV": {"r²SCAN+rVV10": [-5.08, -4.65], "HSE06+D3(BJ)": [-5.18, -4.48]}, "adatom's_rough_share_of_the_motion_along_the_path": 0.36, "atoms_around_the_adatom_A": "C 0.00 0.00 0.00; Si 1.62 -0.68 0.40; Si -1.84 0.39 0.21; Si -0.02 1.41 1.32; Si -0.15 -1.16 -1.55; Si 0.94 -2.77 -0.24; Si -2.44 -1.83 0.44; Si 1.03 2.99 -0.23; Si 0.97 0.26 -3.03; Si 2.29 1.64 -1.70; Si 3.61 0.45 -0.15; Si -0.86 -3.38 1.19; Si -3.09 1.62 -1.41; Si -1.73 -2.40 -2.88"}, "saddle of the hop in another direction, whose barrier isn't given": {"nearest_neighbours_A": "1 Si at 1.77, 1 Si at 1.79", "height_over_the_clean_slab's_outermost_atom_A": -1.45, "most_displaced_atom_of_the_slab": "Si, by 0.62 Å", "adatom's_Bader_charge_e": -1.85, "adatom's_Hirshfeld_moment_muB": 0.89, "cell's_moment_muB": 2.0, "highest_filled_and_lowest_empty_level_at_the_sampled_k_points_from_the_vacuum_eV": {"r²SCAN+rVV10": [-5.24, -4.85], "HSE06+D3(BJ)": [-5.4, -4.66]}, "adatom's_rough_share_of_the_motion_along_the_path": 0.37, "atoms_around_the_adatom_A": "C 0.00 0.00 0.00; Si 0.51 -0.64 -1.57; Si -1.08 1.31 0.57; Si 1.59 -1.92 0.10; Si -3.19 0.43 0.94; Si 1.78 0.94 -2.77; Si -1.08 -1.84 -2.78; Si -2.33 2.27 -1.35; Si -0.12 3.09 1.73; Si 3.70 -1.18 0.68; Si 2.98 2.31 -1.25; Si 0.71 -3.63 1.47; Si 1.52 3.72 0.03; Si -2.40 -3.08 -1.26; Si -3.86 -1.65 0.00"}, "other site 1": {"energy_over_the_lowest_site_eV": 0.048, "nearest_neighbours_A": "1 Si at 1.75, 1 Si at 1.85, 1 Si at 1.88", "height_over_the_clean_slab's_outermost_atom_A": -0.79, "most_displaced_atom_of_the_slab": "Si, by 1.24 Å, with its neighbours 1 C at 1.75, 1 Si at 2.21 Å", "adatom's_Bader_charge_e": -2.56, "adatom's_Hirshfeld_moment_muB": 0.0, "highest_filled_and_lowest_empty_level_at_the_sampled_k_points_from_the_vacuum_eV": {"r²SCAN+rVV10": [-5.11, -4.46]}, "atoms_around_the_adatom_A": "C 0.00 0.00 0.00; Si 1.20 -1.16 0.53; Si 0.88 1.47 -0.70; Si -1.47 -0.93 -0.72; Si -0.29 -2.30 -2.20; Si 2.41 0.35 -2.18; Si -3.05 0.41 -1.89; Si -0.37 3.09 -1.92; Si -2.45 -2.70 0.62; Si 2.98 2.23 0.09; Si 1.08 -3.57 -0.69; Si 1.07 -0.98 -3.55; Si 3.70 -0.94 -0.65; Si 2.77 -2.65 0.93; Si -1.70 1.73 -3.34"}, "other site 2": {"energy_over_the_lowest_site_eV": 0.05, "nearest_neighbours_A": "1 Si at 1.76, 2 Si at 1.86", "height_over_the_clean_slab's_outermost_atom_A": -0.78, "most_displaced_atom_of_the_slab": "Si, by 1.29 Å, with its neighbours 1 C at 1.76, 1 Si at 2.20 Å", "adatom's_Bader_charge_e": -2.58, "adatom's_Hirshfeld_moment_muB": 0.0, "highest_filled_and_lowest_empty_level_at_the_sampled_k_points_from_the_vacuum_eV": {"r²SCAN+rVV10": [-5.13, -4.5]}, "atoms_around_the_adatom_A": "C 0.00 0.00 0.00; Si 1.19 -1.19 0.50; Si -1.49 -0.85 -0.72; Si 0.85 1.48 -0.72; Si 2.35 0.35 -2.20; Si -0.35 -2.35 -2.20; Si -0.42 3.10 -1.91; Si -3.10 0.42 -1.91; Si 2.95 2.22 0.09; Si -2.22 -2.95 0.09; Si 0.97 -0.97 -3.55; Si 3.63 -0.94 -0.67; Si 0.94 -3.63 -0.67; Si 2.72 -2.72 0.87; Si -1.76 1.75 -3.35"}, "other site 3": {"energy_over_the_lowest_site_eV": 0.063, "nearest_neighbours_A": "1 Si at 1.74, 2 Si at 1.88", "height_over_the_clean_slab's_outermost_atom_A": -0.82, "most_displaced_atom_of_the_slab": "Si, by 1.18 Å, with its neighbours 1 C at 1.74, 1 Si at 2.21 Å", "adatom's_Bader_charge_e": -2.55, "adatom's_Hirshfeld_moment_muB": 0.0, "highest_filled_and_lowest_empty_level_at_the_sampled_k_points_from_the_vacuum_eV": {"r²SCAN+rVV10": [-5.0, -4.6]}, "atoms_around_the_adatom_A": "C 0.00 0.00 0.00; Si 1.16 -1.16 0.58; Si 0.96 1.46 -0.70; Si -1.46 -0.96 -0.70; Si 2.36 0.29 -2.18; Si -0.29 -2.36 -2.18; Si -0.36 3.04 -1.89; Si -3.04 0.36 -1.89; Si 2.74 2.45 0.63; Si -2.45 -2.74 0.63; Si 1.06 -3.63 -0.67; Si 3.64 -1.07 -0.67; Si 1.07 -1.07 -3.55; Si 2.70 -2.70 0.98; Si -1.68 1.68 -3.32"}, "rearranged structure": {"energy_over_the_lowest_site_eV": -0.692, "place": "beneath the surface", "nearest_neighbours_A": "1 Si at 1.86, 1 Si at 1.87, 1 Si at 1.91, 1 Si at 1.98", "height_over_the_clean_slab's_outermost_atom_A": -2.58, "most_displaced_atom_of_the_slab": "Si, by 0.91 Å, with its neighbours 1 C at 1.86, 1 Si at 2.28, 1 Si at 2.45, 1 Si at 2.49, 1 Si at 2.50 Å", "adatom's_Hirshfeld_moment_muB": 0.0, "highest_filled_and_lowest_empty_level_at_the_sampled_k_points_from_the_vacuum_eV": {"r²SCAN+rVV10": [-5.27, -4.49]}, "atoms_around_the_adatom_A": "C 0.00 0.00 0.00; Si 1.67 0.84 0.01; Si -0.57 -0.81 -1.59; Si -0.78 1.37 1.09; Si 0.09 -1.24 1.54; Si 2.47 -1.02 1.39; Si -1.93 -2.30 -0.47; Si -1.55 -0.01 2.87; Si 1.27 2.51 1.82; Si -3.03 -0.91 1.16; Si -1.82 0.56 -2.99; Si 2.46 1.92 -1.83; Si -1.81 3.15 -0.15; Si -0.57 -3.46 1.02; Si 0.91 -2.15 -2.92; Si 3.07 1.07 2.06; Si -3.19 1.88 -1.58"}}, "clean_surface": {"band_edges_on_a_Γ_centred_2x2_mesh_from_the_vacuum_eV": {"r²SCAN+rVV10": [-5.36, -4.98], "HSE06+D3(BJ)": [-5.52, -4.79]}, "the_same_at_the_k_points_of_the_adatom's_runs,_which_can_miss_the_edges": {"r²SCAN+rVV10": [-5.35, -4.9], "HSE06+D3(BJ)": [-5.51, -4.7]}}, "free_atom": {"moment_muB": {"r²SCAN+rVV10": 2.0, "rev-vdW-DF2": 2.0, "PBEsol": 2.0, "HSE06+D3(BJ)": 2.0}}, "notes_on_the_results": {"doubts": ["The search in r²SCAN+rVV10 stopped at its limit of paths or time, with rival routes untraced, so a barrier may be too high, and the direction that is called the easiest is only the easiest that was found.", "r²SCAN+rVV10 converged on a lower saddle than the one given, which the search's last paths don't include, so it may have missed a lower route.", "r²SCAN+rVV10 converged on a lower minimum than the one given, which the search's last paths don't include, so it may have missed a lower site.", "The search met a structure in which the atom has gone beneath the surface, or displaced or reacted with its atoms, and which is 0.69 eV lower in r²SCAN+rVV10. So any barriers are those of a metastable adatom, and the barrier to that structure, which wasn't calculated, may be lower.", "In r²SCAN+rVV10 a path between sites that is lower than the hop leads down into a rearranged structure, on the corrected potential. It wasn't counted as a hop, so the atom may well sink or react before it hops, and no rates are given.", "At the lowest site an atom far from the adatom has moved by 0.8 Å, so its energy probably depends on the cell's size.", "The saddle of the hop in the easiest direction lies beneath the surface.", "For the lowest site, saddle of the hop in the easiest direction, saddle of the hop in another direction and clean slab, the program warned in HSE06+D3(BJ) that D3's coefficients switch near this geometry, which affects the adsorption energy.", "In r²SCAN+rVV10, rev-vdW-DF2 and HSE06+D3(BJ) the spin differs between a site and its saddle. The barrier assumes that it changes freely, and a crossing of the two states elsewhere on the path could lie higher."]}, "run_times": ["r²SCAN+rVV10 relaxation of a clean slab (72 atoms): 61 s on 16 vCPUs (AMD EPYC).", "search for sites and paths on the learned potential PET-MAD-S v1.6.0 (73 atoms): 1,432 s on 8 vCPUs (AMD EPYC).", "r²SCAN+rVV10 single points that steer the search in the DFT code, 85 runs (73 atoms): 39 to 664 s each on 16 vCPUs (AMD EPYC, AMD EPYC 9755, Intel Xeon, Intel Xeon 6975P-C).", "search for sites and paths on the learned potential PET-MAD-S v1.6.0, corrected to the DFT points so far, 28 runs (73 atoms): 1,726 to 7,869 s each on 16 vCPUs (AMD EPYC, Intel Xeon).", "r²SCAN+rVV10 points that settle a minimum, and its search for lower states, in the DFT code, 15 runs (73 atoms): 171 to 1,130 s each on 16 vCPUs (AMD EPYC, AMD EPYC 9755, Intel Xeon, Intel Xeon 6975P-C).", "r²SCAN+rVV10 points that settle a saddle, and its search for lower states, in the DFT code, 27 runs (73 atoms): 256 to 1,106 s each on 16 vCPUs (AMD EPYC, AMD EPYC 9755, Intel Xeon, Intel Xeon 6975P-C).", "r²SCAN+rVV10 single points that steer the search in the DFT code, 32 runs (73 atoms): 10 to 30 s each on one H100.", "r²SCAN+rVV10 points that settle a saddle, and its search for lower states, in the DFT code, 16 runs (73 atoms): 34 to 129 s each on one H100.", "r²SCAN+rVV10 points that settle a minimum, and its search for lower states, in the DFT code, 2 runs (73 atoms): 28 to 32 s each on one H100.", "r²SCAN+rVV10 single point of a clean slab, with the search for lower states, in the DFT code (72 atoms): 67 s on 16 vCPUs (AMD EPYC).", "r²SCAN+rVV10 states of a free atom in the DFT code (1 atoms): 70 s on 8 vCPUs (Intel Xeon).", "r²SCAN+rVV10 single point of a clean slab, for its band edges, in the DFT code (72 atoms): 7 s on one H100.", "rev-vdW-DF2 relaxation of a clean slab, 2 runs (72 atoms): 26 to 85 s each on 16 vCPUs (AMD EPYC).", "rev-vdW-DF2 single point of a clean slab, with the search for lower states, in the DFT code (72 atoms): 47 s on 16 vCPUs (AMD EPYC).", "rev-vdW-DF2 states of a free atom in the DFT code (1 atoms): 228 s on 8 vCPUs (AMD EPYC 9755).", "rev-vdW-DF2 points that settle a minimum, and its search for lower states, in the DFT code, 2 runs (73 atoms): 235 to 337 s each on 16 vCPUs (Intel Xeon).", "rev-vdW-DF2 points that settle a saddle, and its search for lower states, in the DFT code, 4 runs (73 atoms): 28 to 47 s each on one H100.", "rev-vdW-DF2 points that settle a minimum, and its search for lower states, in the DFT code (73 atoms): 31 s on one H100.", "PBEsol relaxation of a clean slab, 2 runs (72 atoms): 13 to 61 s each on 16 vCPUs (AMD EPYC).", "PBEsol single point of a clean slab, with the search for lower states, in the DFT code (72 atoms): 36 s on 16 vCPUs (AMD EPYC).", "PBEsol states of a free atom in the DFT code (1 atoms): 78 s on 8 vCPUs (Intel Xeon).", "PBEsol points that settle a minimum, and its search for lower states, in the DFT code, 2 runs (73 atoms): 147 to 273 s each on 16 vCPUs (Intel Xeon).", "PBEsol points that settle a saddle, and its search for lower states, in the DFT code, 4 runs (73 atoms): 31 to 41 s each on one H100.", "PBEsol points that settle a minimum, and its search for lower states, in the DFT code (73 atoms): 29 s on one H100.", "HSE06+D3(BJ) single point of a clean slab, with the search for lower states, in the DFT code (72 atoms): 26 s on one H100.", "HSE06+D3(BJ) states of a free atom in the DFT code (1 atoms): 157 s on 8 vCPUs (AMD EPYC 9755).", "HSE06+D3(BJ) single point of a clean slab, for its band edges, in the DFT code (72 atoms): 10 s on one H100.", "HSE06+D3(BJ) single points, with the search for lower states, in the DFT code, 2 runs (73 atoms): 32 to 54 s each on one H100."]}